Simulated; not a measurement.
{"material": "amorphous In₈₀Ga₂₀ oxide", "family": "amorphous oxide semiconductors", "design": {"base": "In", "second": "Ga", "second_percent": 20, "third": null, "third_percent": 0, "fourth": null, "fourth_percent": 0}, "nominal_atomic_percent": {"Ga": 8.0, "In": 32.0, "O": 60.0}, "method": "One cell of this glass, which learned potentials quenched from the melt and DFT then relaxed. One cell's values scatter about the glass's. Springs kept the hot anions from pairing. So fast a quench leaves more disorder than a real glass has, and the composition may really crystallise or unmix. VASP then calculated the cells in r²SCAN+rVV10 at one k-point, without spin. A cell counts as relaxed if no force is over 0.15 eV/Å. A learned potential proposes how the ions follow a strain or a field, and directions in which it slides are pinned. That can leave one cell's modulus a fifth too high. The moduli are Voigt's averages, an upper bound. Neighbours are counted within 1.32 times the cation's usual distance to its three nearest anions, and their means are over the cations. The mean bond length averages each kind of bond's median. The formation energy is from the elements' crystals and molecules, whose runs had their own cutoff and k-meshes, with no correction. The electrons' responses are plain r²SCAN's. ε∞ is from our DFT code, by perturbation theory on a 3×3×3 mesh, with the cells as VASP had relaxed them. The ions' part of κ is VASP's, with Born charges from a finite field at one k-point. The spectrum is VASP's, of independent electrons on a 3×3×3 mesh, with the empty bands raised by HSE06's shift. Tauc's line is fitted where α is 30,000 to 200,000 per cm, and no gap is given where it ends well below the cells' lowest transitions. The index is at 633 nm, from our DFT code's ε∞, with that spectrum's dispersion.", "check_against_measurements": {"summary": "Against measurements on dense films and bulk glasses of oxides and oxynitrides, this method's mean error, and its root-mean-square error in a change, were: density 1% low and 5% (45 cases); Young's modulus 18% low and 21% (29 cases); index 1% high and 3% (34 cases); dielectric constant κ 3% low and 37% (76 cases); Tauc gap 13% low and 23% (31 cases, and 1 with no value). Over amorphous materials of all sorts, they were 1% high and 2% for 50 bond lengths, and 1% high and 13% for 53 coordination numbers. No formation energy or thermal conductivity was compared. Those cases had ε∞ from VASP's finite field at one k-point, so the index and κ with our DFT code's ε∞ haven't been compared with measurements.", "properties": {"density": {"bar": "met", "least_change_taken_as_resolved": "12%"}, "Young's modulus": {"bar": "missed, with an error in a change of 21% (23% among films), against a bar of 11% and 64% for predicting no change", "least_change_taken_as_resolved": "26%"}, "refractive index": {"bar": "missed, with an error in a change of 4.1% among films, against a bar of 3.5% and 19% for predicting no change", "least_change_taken_as_resolved": "7%"}, "dielectric constant κ": {"bar": "missed, with an error in a change of 37% (45% among films), against a bar of 15% and 90% for predicting no change", "least_change_taken_as_resolved": "57%"}, "mean bond length": {"bar": "missed, with an error in a change of 2.7% among films, against a bar of 2% and 22% for predicting no change", "least_change_taken_as_resolved": "4%"}, "mean coordination number": {"bar": "missed, with an error in a change of 13% (15% among films), against a bar of 10% and 69% for predicting no change", "least_change_taken_as_resolved": "17%"}}}, "atoms_in_the_cell": {"Ga": 8, "In": 32, "O": 60}, "density_g_per_cm3": 6.466, "youngs_modulus_gpa": 102.068, "mean_coordination": 5.35, "mean_bond_length_angstrom": 2.106, "formation_energy_ev_per_atom": -1.82, "static_dielectric_constant": 14.289, "refractive_index": 2.128, "bulk_modulus_gpa": 101.706, "shear_modulus_gpa": 38.292, "electronic_dielectric_constant": 4.267, "hse06_gap_between_levels_at_gamma_ev": 2.279, "failures": [], "structure_from_the_learned_potential": {"cubic_cell_side_angstrom": 11.041, "positions_angstrom": {"Ga": [[6.345, 3.833, 4.285], [7.773, 8.121, 8.643], [8.664, 9.912, 0.153], [6.977, 6.089, 1.913], [8.684, 2.361, 2.647], [1.897, 2.076, 7.109], [10.663, 4.64, 6.664], [10.913, 0.196, 5.963]], "In": [[3.706, 4.097, 1.94], [4.132, 9.145, 5.729], [10.148, 7.769, 5.749], [1.435, 5.467, 3.886], [2.258, 6.906, 0.485], [9.936, 10.225, 8.511], [1.809, 4.153, 9.52], [4.381, 6.907, 3.52], [4.78, 5.753, 9.975], [10.608, 7.8, 1.965], [7.679, 10.014, 5.602], [7.905, 4.75, 8.567], [2.778, 9.907, 2.755], [2.235, 6.794, 7.474], [7.091, 6.517, 5.78], [9.898, 4.61, 0.218], [5.238, 9.242, 11.007], [2.333, 10.188, 8.662], [6.501, 2.969, 0.146], [0.275, 0.062, 0.977], [4.741, 2.96, 8.302], [7.555, 8.835, 2.692], [4.232, 4.94, 6.006], [0.84, 2.13, 3.517], [3.603, 1.064, 10.84], [6.161, 0.089, 8.502], [8.069, 2.09, 6.361], [10.792, 7.207, 9.452], [5.603, 0.717, 2.653], [4.53, 1.178, 5.717], [9.3, 5.071, 3.926], [9.822, 2.072, 9.211]], "O": [[8.178, 3.042, 4.382], [6.564, 9.254, 9.319], [7.031, 9.888, 0.889], [5.846, 7.579, 2.218], [1.731, 0.182, 10.505], [0.117, 6.361, 0.563], [8.325, 0.707, 8.224], [8.171, 8.153, 4.714], [1.029, 1.512, 5.442], [2.953, 0.502, 7.142], [0.095, 0.823, 7.82], [1.46, 8.713, 1.427], [5.989, 4.969, 0.865], [0.138, 3.233, 10.375], [4.139, 7.53, 10.721], [5.591, 1.631, 9.853], [4.661, 4.748, 3.78], [4.092, 10.829, 4.272], [7.225, 1.825, 1.734], [2.929, 2.432, 9.166], [5.808, 10.253, 6.531], [8.765, 8.908, 7.236], [1.655, 6.33, 9.474], [5.554, 2.176, 4.171], [5.162, 7.198, 5.483], [3.181, 4.813, 11.039], [3.047, 8.381, 4.086], [4.238, 10.475, 9.565], [9.739, 9.66, 1.673], [2.526, 5.968, 5.543], [7.06, 6.602, 7.969], [9.111, 8.596, 9.909], [9.329, 5.798, 9.605], [3.117, 8.618, 7.434], [6.021, 4.257, 9.306], [1.84, 3.722, 2.805], [0.133, 6.468, 7.193], [9.129, 4.143, 2.06], [8.505, 7.126, 1.78], [10.774, 6.764, 3.782], [3.561, 2.957, 6.431], [9.227, 3.496, 7.461], [9.764, 0.223, 10.497], [6.088, 1.824, 7.085], [9.121, 0.502, 5.522], [6.969, 10.51, 3.696], [0.995, 3.691, 7.565], [8.392, 3.316, 10.24], [1.683, 0.549, 2.417], [4.534, 2.317, 1.255], [6.302, 4.488, 6.087], [7.211, 5.461, 3.673], [4.33, 10.535, 1.404], [10.252, 1.518, 2.402], [0.189, 9.497, 5.671], [3.779, 5.312, 8.093], [0.569, 9.011, 8.807], [11.0, 4.171, 4.848], [9.084, 5.811, 5.919], [2.808, 6.137, 2.363]]}}, "structure_relaxed_by_dft": {"cubic_cell_side_angstrom": 11.006, "positions_angstrom": {"Ga": [[6.328, 3.822, 4.277], [7.76, 8.076, 8.644], [8.616, 9.913, 0.151], [6.95, 6.081, 1.913], [8.654, 2.348, 2.637], [1.898, 2.048, 7.123], [10.631, 4.614, 6.637], [10.91, 0.184, 5.931]], "In": [[3.721, 4.098, 1.916], [4.099, 9.128, 5.736], [10.121, 7.732, 5.732], [1.433, 5.461, 3.849], [2.25, 6.897, 0.468], [9.908, 10.194, 8.49], [1.809, 4.136, 9.493], [4.368, 6.915, 3.5], [4.781, 5.754, 9.91], [10.572, 7.787, 1.953], [7.662, 9.983, 5.607], [7.866, 4.725, 8.499], [2.754, 9.881, 2.764], [2.221, 6.764, 7.446], [7.059, 6.513, 5.772], [9.839, 4.614, 0.209], [5.229, 9.206, 0.003], [2.335, 10.143, 8.65], [6.477, 2.958, 0.138], [0.271, 0.078, 0.985], [4.723, 2.954, 8.257], [7.568, 8.834, 2.693], [4.208, 4.928, 5.967], [0.841, 2.15, 3.514], [3.583, 1.053, 10.811], [6.124, 0.075, 8.479], [8.047, 2.067, 6.336], [10.752, 7.181, 9.412], [5.597, 0.699, 2.631], [4.502, 1.18, 5.678], [9.268, 5.057, 3.914], [9.805, 2.074, 9.179]], "O": [[8.157, 3.029, 4.372], [6.593, 9.243, 9.354], [6.994, 9.912, 0.928], [5.834, 7.599, 2.202], [1.716, 0.175, 10.475], [0.111, 6.335, 0.561], [8.3, 0.692, 8.189], [8.15, 8.123, 4.701], [1.067, 1.501, 5.424], [2.967, 0.451, 7.097], [0.122, 0.822, 7.792], [1.445, 8.701, 1.413], [5.955, 4.956, 0.872], [0.135, 3.236, 10.358], [4.134, 7.506, 10.692], [5.563, 1.627, 9.808], [4.647, 4.749, 3.768], [4.096, 10.78, 4.249], [7.205, 1.804, 1.711], [2.895, 2.393, 9.092], [5.8, 10.177, 6.538], [8.755, 8.85, 7.223], [1.649, 6.316, 9.445], [5.519, 2.177, 4.13], [5.129, 7.173, 5.474], [3.193, 4.792, 10.98], [3.009, 8.354, 4.095], [4.233, 10.418, 9.551], [9.691, 9.647, 1.689], [2.486, 5.936, 5.528], [6.986, 6.583, 7.962], [9.103, 8.574, 9.908], [9.253, 5.808, 9.562], [3.124, 8.569, 7.444], [6.003, 4.235, 9.279], [1.855, 3.718, 2.775], [0.123, 6.442, 7.18], [9.072, 4.138, 2.048], [8.486, 7.107, 1.762], [10.733, 6.746, 3.77], [3.539, 2.948, 6.393], [9.206, 3.466, 7.435], [9.737, 0.247, 10.465], [6.065, 1.801, 7.043], [9.116, 0.493, 5.496], [6.96, 10.497, 3.71], [0.982, 3.678, 7.555], [8.364, 3.307, 10.197], [1.687, 0.568, 2.418], [4.527, 2.307, 1.24], [6.286, 4.466, 6.092], [7.182, 5.463, 3.68], [4.297, 10.5, 1.405], [10.228, 1.513, 2.392], [0.207, 9.448, 5.605], [3.761, 5.27, 8.061], [0.57, 8.98, 8.767], [10.971, 4.142, 4.813], [9.042, 5.776, 5.918], [2.807, 6.138, 2.338]]}}, "run_times": ["melt and quench on the learned potential PET-MAD-S 1.6, 6 runs (100 atoms): 2,100 to 5,028 s each on 16 vCPUs (AMD EPYC, Intel Xeon).", "r²SCAN response to a field in our DFT code, 4 runs (100 atoms): 27 to 30 s each on one H100."]}